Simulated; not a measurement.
{"formula": "Sc5PdAg4", "space_group": "P4/mmm", "property": "optical response and colour of a metal", "method": {"name": "r²SCAN", "program": "dft", "known_error": "In our tests on 21 metals, its reflectance near 633 nm missed the measured one by 4 percentage points in the median, but by 19 to 28 in copper, TiN and AuAl₂, and in an earlier test by 38 in VN."}, "notes": ["The spectrum is that of independent particles, without local fields or spin–orbit coupling. The free electrons' damping isn't calculated, but taken as 0.1 eV. The transitions between bands are smeared by 0.1 eV, and their lifetimes, which would smooth peaks and dips, are left out.", "A reflectance is a flat surface's at normal incidence, and the colour is that of its mirror reflection in daylight. They and ε are means over polarisations. The film is free-standing and has that mean ε, and the sunlight is AM1.5G. The sphere is far smaller than the wavelength, and a value for a range is a mean over photon energy.", "r²SCAN puts the filled d bands of Ag too high, so any transitions from them begin too low, in a true metal by some tenths of an eV.", "The lowest plasmon is taken as the first energy at which ε₁ rises through zero with an ε₂ under 2, or under 5 if that zero is sharp. The strongest peak of energy loss can lie far higher. Over 8 eV ε₁ often grazes zero, so the plasmon can be many eV wide, and another zero could have counted. Its energy hasn't been tested against measurement."], "structure": {"cell": {"a": 3.384, "c": 17.023}, "sites": [["Sc", "1a", 0, 0, 0], ["Sc", "2g", 0, 0, 0.203], ["Sc", "2g", 0, 0, 0.4068], ["Pd", "1d", 0.5, 0.5, 0.5], ["Ag", "2h", 0.5, 0.5, 0.1007], ["Ag", "2h", 0.5, 0.5, 0.3044]], "relaxed_in": "r²SCAN", "starting_structure": "a calculated one from the Alexandria database"}, "values": {"unscreened_plasma_energy_of_free_electrons_eV": 4.97, "least_unscreened_plasma_energy_over_polarisations_eV": 4.36, "polarisation_of_plasmon_and_onset": "across c", "lowest_plasmon_eV": 11.25, "interband_onset_eV": null, "reflectance_percent": {"450 nm": 33, "550 nm": 33, "633 nm": 46, "650 nm": 49}, "permittivity_at_633_nm": {"ε1": -2.7, "ε2": 6.3}, "interband_ε2": {"0.5 eV": 53, "0.75 eV": 18, "1 eV": 8.6, "1.25 eV": 6.3, "1.5 eV": 6.4, "2 eV": 5.8, "3 eV": 7.7, "5 eV": 7.5}, "plasmonic_quality_−ε1/ε2_at_633_nm": 0.44, "colour_CIELAB": {"L*": 66, "a*": 10, "b*": 3, "C*": 11}, "sunlight_absorbed_by_an_opaque_piece_percent": 40, "daylight_through_a_10_nm_film_percent": 55, "width_of_hyperbolic_range_eV": 0.0, "absorption_of_a_small_sphere_in_water_um2_per_um3": {"400 to 700 nm": 28, "700 to 1350 nm": 10}, "mean_interband_ε2_from_800_to_2500_nm": 14}, "ground_state": {"method": "r²SCAN", "program": "dft", "energy_above_hull_meV_per_atom": 2, "magnetic_order": "none"}, "notes_on_the_results": {"notes": ["The free electrons' plasma energy is 4.97 eV (5.2 across c and 4.4 along c). The plasmon is given for light polarised across c, where the crystal conducts best. That polarisation's ε₁ first rises through zero at 2.22 eV, but with an ε₂ of 6.0 that is too damped to count as a plasmon. The lowest zero that is sharp, or has little loss, is the plasmon at 11.25 eV.", "Up to 8 eV, the mean ε₂ of the transitions between bands has local peaks of 7.8 at 2.9 eV and 11 at 6.4 eV. For light polarised across c, the ε₂ of the transitions between bands is already over 1 at 0.3 eV, the lowest energy that is looked at, so no onset is given. A clear window, in which it stays under 1 just above the plasmon, is looked for only where the plasmon lies under 5 eV.", "Between 0.5 and 5 eV, a small sphere of it in water absorbs with its most prominent peak at 3.90 eV, where its cross-section for each volume is 43 μm² per μm³ and ε is 1.2 + 5.3i. The sphere's plasmon needs ε₁ near −3.5 and a small ε₂."]}, "run_times": {"this_property": ["r²SCAN single point with independent-particle optics (10 atoms, 324 k-points, 162-point k-mesh for the optics, 167 bands, k·p interpolation between the k-points): 98 s on 4 vCPUs (AMD EPYC)."]}}